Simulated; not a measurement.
{"formula": "Gd2HfO5", "space_group": "Pnma", "property": "electric field gradients and quadrupole couplings", "method": {"name": "r²SCAN", "program": "dft", "known_error": "In our tests on 74 crystals, none a known magnet or with a U, 83 quadrupole couplings lay typically 10% from the measured ones, but small ones can be far off, and in four salts with nearly degenerate d orbitals Fe's Mössbauer splittings were mostly 1.6 to 3 times too large."}, "notes": ["The gradients are for atoms at rest. Vzz is the tensor's principal value of largest size. A coupling is the size of eQVzz/h, for the isotope's tabulated quadrupole moment Q (Stone, IAEA, INDC(NDS)-0833, 2021). A site's number counts its element's sites in the structure's order.", "Spin–orbit coupling is left out, which can move the gradients at and beside Gd and Hf. In our tests it moved some heavy elements' by next to nothing, and Bi's in Bi₂Se₃ by over half.", "The gradient at Gd1 and Gd2 is less sure than the known error says: in our tests on three metals, Gd's was 0.4 to 1.6 times the measured one.", "The gradients are those of the magnetic state, whose order, uneven filling of the orbitals or slight distortion can give a site a gradient or an asymmetry that the structure's symmetry forbids. Where it makes a site's atoms differ, the largest is given. An NQR line leaves out the hyperfine field of that order, which would split it.", "The remaining notes are on the crystal's structure and ground state.", "The gap in r²SCAN is typically 20 to 30% too narrow, by our tests.", "r²SCAN can choose the wrong magnetic order, or give one to a crystal that really has none."], "caution": "Some of these results are doubtful; see the notes after them.", "structure": {"cell": {"a": 10.725, "b": 3.777, "c": 11.619}, "sites": [["Gd", "4c", 0.1239, 0.25, 0.2257], ["Gd", "4c", 0.131, 0.25, 0.5606], ["Hf", "4c", 0.1657, 0.25, 0.8884], ["O", "4c", 0.2325, 0.25, 0.0522], ["O", "4c", 0.2472, 0.25, 0.7331], ["O", "4c", 0.2635, 0.25, 0.3905], ["O", "4c", 0.4902, 0.25, 0.6509], ["O", "4c", 0.4988, 0.25, 0.1049]], "relaxed_in": "r²SCAN", "starting_structure": "a calculated one from the Alexandria database"}, "values": {"sites": {"Gd1": {"Vzz_1e21_V_per_m2": 11.4, "asymmetry": 0.19, "isotope": "155Gd", "quadrupole_coupling_size_MHz": 351, "highest_NQR_line_MHz": 177}, "Gd2": {"Vzz_1e21_V_per_m2": 13.7, "asymmetry": 0.09, "isotope": "155Gd", "quadrupole_coupling_size_MHz": 421, "highest_NQR_line_MHz": 211}, "Hf": {"Vzz_1e21_V_per_m2": -23.1, "asymmetry": 0.56, "isotope": "177Hf", "quadrupole_coupling_size_MHz": 1885, "highest_NQR_line_MHz": 391}, "O1": {"Vzz_1e21_V_per_m2": 1.68, "asymmetry": 0.66, "Vzz_axis": "at 88° to its shortest bond (to Hf)", "isotope": "17O", "quadrupole_coupling_size_MHz": 1.04, "highest_NQR_line_MHz": 0.291}, "O2": {"Vzz_1e21_V_per_m2": 1.81, "asymmetry": 0.24, "Vzz_axis": "at 75° to its shortest bond (to Hf)", "isotope": "17O", "quadrupole_coupling_size_MHz": 1.12, "highest_NQR_line_MHz": 0.333}, "O3": {"Vzz_1e21_V_per_m2": -2.14, "asymmetry": 0.15, "Vzz_axis": "along c", "isotope": "17O", "quadrupole_coupling_size_MHz": 1.32, "highest_NQR_line_MHz": 0.395}, "O4": {"Vzz_1e21_V_per_m2": -2.37, "asymmetry": 0.6, "Vzz_axis": "at 20° to its shortest bond (to Hf)", "isotope": "17O", "quadrupole_coupling_size_MHz": 1.47, "highest_NQR_line_MHz": 0.414}, "O5": {"Vzz_1e21_V_per_m2": -1.47, "asymmetry": 0.95, "Vzz_axis": "at 51° to its shortest bond (to Gd)", "isotope": "17O", "quadrupole_coupling_size_MHz": 0.907, "highest_NQR_line_MHz": 0.242}}}, "ground_state": {"method": "r²SCAN", "program": "dft", "energy_above_hull_meV_per_atom": 49, "magnetic_order": "antiferromagnetic", "kind_of_order_is_decided_in_this_method": false}, "notes_on_the_results": {"notes": ["By Löwdin's projections, O2's p orbital along the axis of Vzz holds 1.65 electrons, and the two across it 1.66 each on average; O3's p orbital along the axis of Vzz holds 1.69 electrons, and the two across it 1.65 each on average; O4's p orbital along the axis of Vzz holds 1.66 electrons, and the two across it 1.66 each on average. These counts move charge from anions to cations, so they compare only between sites with like neighbours, and to about 0.03 electron. In our tests an imbalance of under 0.2 electron followed the gradient poorly.", "Where the asymmetry is near 1, Vzz's sign and axis say little.", "The remaining notes are on the crystal's structure and ground state.", "The magnetic order is undecided, since the lowest states are too close to rank with confidence."]}, "run_times": {"this_property": ["r²SCAN single point with electric field gradients (32 atoms, 90 k-points, spin-polarised): 1.8 min on 16 vCPUs (AMD EPYC).", "r²SCAN single point (32 atoms, 90 k-points, spin-polarised): 2.2 min on 16 vCPUs (AMD EPYC).", "Together these used 65 vCPU-minutes."]}}